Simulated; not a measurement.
{"formula": "Zr3Cu4Ge6", "space_group": "I4/mmm", "property": "electric field gradients and quadrupole couplings", "method": {"name": "r²SCAN", "program": "dft", "known_error": "In our tests on 74 crystals, 83 quadrupole couplings of various elements lay typically 10% from the measured ones, and within 25% four times in five, though small ones can be far off."}, "notes": ["The gradients are for atoms at rest. Vzz is the tensor's principal value of largest size. A coupling is the size of eQVzz/h, for the isotope's tabulated quadrupole moment Q (Stone, IAEA, INDC(NDS)-0833, 2021). A site's number counts its element's sites in the structure's order."], "values": {"sites": {"Zr1": {"Vzz_1e21_V_per_m2": 2.06, "asymmetry": 0.0, "isotope": "91Zr", "quadrupole_coupling_size_MHz": 8.75, "highest_NQR_line_MHz": 2.63}, "Zr2": {"Vzz_1e21_V_per_m2": 0.46, "asymmetry": 0.0, "isotope": "91Zr", "quadrupole_coupling_size_MHz": 1.96, "highest_NQR_line_MHz": 0.589}, "Cu": {"Vzz_1e21_V_per_m2": -1.31, "asymmetry": 0.45, "Vzz_axis": "at right angles to c", "isotope": "63Cu", "quadrupole_coupling_size_MHz": 6.96, "highest_NQR_line_MHz": 3.59}, "Ge1": {"Vzz_1e21_V_per_m2": -13.8, "asymmetry": 0.0, "isotope": "73Ge", "quadrupole_coupling_size_MHz": 65.6, "highest_NQR_line_MHz": 10.9}, "Ge2": {"Vzz_1e21_V_per_m2": 9.23, "asymmetry": 0.0, "isotope": "73Ge", "quadrupole_coupling_size_MHz": 43.7, "highest_NQR_line_MHz": 7.29}, "Ge3": {"Vzz_1e21_V_per_m2": 6.12, "asymmetry": 0.0, "isotope": "73Ge", "quadrupole_coupling_size_MHz": 29.0, "highest_NQR_line_MHz": 4.84}}}, "structure": {"cell": {"a": 3.793, "c": 28.989}, "sites": [["Zr", "2a", 0, 0, 0], ["Zr", "4e", 0, 0, 0.3254], ["Cu", "8g", 0, 0.5, 0.091], ["Ge", "4d", 0, 0.5, 0.25], ["Ge", "4e", 0, 0, 0.1461], ["Ge", "4e", 0, 0, 0.4584]], "relaxed_in": "r²SCAN", "starting_structure": "a calculated one, made by putting other elements into a structure from the Materials Project or the Crystallography Open Database and relaxing it with the learned potential PET-OMat"}, "ground_state": {"method": "r²SCAN", "program": "dft", "energy_above_hull_meV_per_atom": 17, "magnetic_order": "none"}, "notes_on_the_results": {"notes": ["By Löwdin's projections, Cu's d orbitals hold 9.71 electrons, and dxy + dx²−y² − (dxz + dyz)/2 − dz² is −0.03, with z along the axis of Vzz. These counts move charge from anions to cations, so they compare only between sites with like neighbours, and to about 0.03 electron. A positive imbalance makes Vzz more positive, but uneven p orbitals, which aren't counted, often outweigh it.", "At Zr1, Zr2, Ge1, Ge2 and Ge3, a coarser mesh of k-points may change the gradient by up to a quarter, or by 0.04 × 10²¹ V/m² where it is small."]}, "run_times": {"this_property": ["r²SCAN single point with electric field gradients (13 atoms, 1,152 k-points): 19 s on 16 vCPUs (AMD EPYC).", "r²SCAN single point with electric field gradients (13 atoms, 484 k-points): 37 s on 4 vCPUs (AMD EPYC).", "r²SCAN single point (13 atoms, 484 k-points): 57 s on 4 vCPUs (AMD EPYC).", "Together these used 11 vCPU-minutes."]}}